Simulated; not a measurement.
{"formula": "KMnInBr4", "space_group": "P2_1/m", "property": "Bader charges", "method": {"name": "r²SCAN+U+rVV10 (U = 1.7 eV on Mn), with Bader's analysis of the density", "program": "our DFT code", "known_error": "In our tests on over 100 crystals, our DFT code's and VASP's mean charges of an element differed by 0.01 e in the median, and by about 0.3 e at most, in perchlorates, where our DFT code's match a calculation with all the electrons."}, "notes": ["A Bader charge is not an oxidation state: in a salt it's usually smaller, and in an alloy it also counts how the atoms share the space.", "Our own script averages the atoms' charges, and gives any maximum of the density on a bond between two like atoms of a non-metal or metalloid to those atoms.", "The remaining notes are on the crystal's structure and ground state.", "In our tests on five chlorides and bromides, the gap in r²SCAN with a U was up to 1.5 eV too narrow.", "r²SCAN+U+rVV10 can choose the wrong magnetic order, or give one to a crystal that really has none."], "structure": {"cell": {"a": 7.42, "b": 7.351, "c": 8.907, "beta": 108.17}, "sites": [["K", "2e", 0.2251, 0.25, 0.0557], ["Mn", "2e", 0.7751, 0.25, 0.2026], ["In", "2e", 0.2577, 0.25, 0.5623], ["Br", "2e", 0.5801, 0.25, 0.3847], ["Br", "2e", 0.5879, 0.25, 0.9157], ["Br", "4f", -0.0095, 0.0072, 0.7396]], "relaxed_in": "r²SCAN+U+rVV10 (U = 1.7 eV on Mn)", "starting_structure": "a calculated one from the Alexandria database"}, "values": {"mean_charges_e": {"K": 0.85, "Mn": 1.27, "In": 0.77, "Br": -0.72}, "mean_basin_volumes_Å3": {"K": 21.9, "Mn": 14.6, "In": 31.2, "Br": 40.8}}, "ground_state": {"method": "r²SCAN+U+rVV10", "program": "our DFT code", "energy_above_hull_meV_per_atom": 62, "magnetic_order": "antiferromagnetic"}, "run_times": {"this_property": ["Our DFT code, r²SCAN+U+rVV10 single point with Bader charges (28 atoms, 45 k-points, spin-polarised): 2.6 min on 16 vCPUs (Intel Xeon)."]}}